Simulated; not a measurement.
{"material": "amorphous Si₀.₈Al₀.₂O₁.₉ on monolayer WSe₂", "family": "amorphous insulators on monolayer channels", "design": {"channel": "WSe2", "host": "Si", "guest": "Al", "share": 0.2, "nitrogen": 0}, "what": "one cell of amorphous Si₀.₈Al₀.₂O₁.₉", "formula": "Al8O76Si32", "method": "Quenched from the melt with the learned potential PET-MAD, which also gave the vibrations, and relaxed with its cell in r²SCAN (our DFT code). The gap with vibrations is from one snapshot, so its difference from the gap at rest is noisy. A gap is at Γ. It passes over one filled level for every 20 anions, and up to as many empty ones that are spread over fewer than ten atoms. The optical permittivity is from r²SCAN in VASP.", "check_against_measurements": {"summary": "This method failed its check, against 20 barriers for holes by photoemission on MoS₂ and WS₂ of one or more layers. A change of insulator was 1.31 eV off (root mean square), where 0.5 was allowed and predicting no change gives 1.28. The values were 1.0 eV off, and the worst, one each of TiO₂ and ZnO, 2.5 eV. Three changes of channel on silica were 0.95 eV off, against 0.57. Six conduction edges by internal photoemission were from 0.4 eV too low to 1.4 eV too high. These figures are from before hydrogen was tethered to the anions in the melt. The channel's gap, which the barrier for electrons subtracts, is unchecked, as are the density, the permittivity and the bonds.", "properties": {}}, "caveats": ["By our own rule, a cell is partly crystallised if its cations' strongest Bragg peak is over half a perfect crystal's. Glassy ones have 0.15 to 0.4 of it, and some lie between.", "The hybrid's gaps of these glasses can miss those of real films by about 2 eV either way. Silica's is 9.9 eV against a measured 8.9 (Afanas'ev and Stesmans, 2000)."], "quench_ps": 13.8, "partly_crystallised": false, "density_g_cm3": 2.328, "optical_permittivity_zz": 2.241, "gap_ev": {"r2scan": 5.43, "hse06": 6.562, "dielectric_dependent_pbe0": 9.377, "dielectric_dependent_pbe0_with_vibrations": 8.817}, "cations": {"Al": {"anions_around": 4.25, "median_bond_angstrom": 1.762}, "Si": {"anions_around": 4.031, "median_bond_angstrom": 1.616}}, "largest_force_left_ev_angstrom": 0.062, "structure_from_learned_potential": {"lattice_angstrom": [[11.901, 0.0, 0.0], [0.0, 11.901, 0.0], [0.0, 0.0, 11.901]], "sites_fractional": [["O", 0.6457, 0.9606, 0.1656], ["O", 0.1907, 0.8535, 0.5572], ["O", 0.7717, 0.6707, 0.6062], ["O", 0.3443, 0.9437, 0.6809], ["Si", 0.0736, 0.1492, 0.9265], ["Si", 0.1062, 0.9256, 0.3055], ["Al", 0.6087, 0.8327, 0.9134], ["Si", 0.8191, 0.6066, 0.3181], ["O", 0.4967, 0.104, 0.0823], ["O", 0.0542, 0.8585, 0.8071], ["O", 0.9916, 0.2959, 0.6576], ["Si", 0.9165, 0.2133, 0.1254], ["O", 0.6092, 0.5036, 0.7035], ["O", 0.288, 0.4257, 0.1771], ["Al", 0.6942, 0.6221, 0.718], ["Si", 0.048, 0.7509, 0.8866], ["Al", 0.9206, 0.2207, 0.5517], ["O", 0.4206, 0.547, 0.0993], ["O", 0.3866, 0.5287, 0.5366], ["Si", 0.3574, 0.9884, 0.3583], ["O", 0.0882, 0.8223, 0.2161], ["Si", 0.0513, 0.1685, 0.3346], ["O", 0.3326, 0.5892, 0.7531], ["Si", 0.7378, 0.0207, 0.8151], ["O", 0.2836, 0.8346, 0.1124], ["O", 0.395, 0.9165, 0.4683], ["Si", 0.4073, 0.4024, 0.4908], ["O", 0.0696, 0.2743, 0.8757], ["O", 0.5251, 0.4825, 0.2726], ["O", 0.636, 0.1663, 0.5108], ["O", 0.7984, 0.1416, 0.1228], ["O", 0.9221, 0.7188, 0.9083], ["O", 0.0165, 0.0706, 0.8335], ["Si", 0.8505, 0.4681, 0.8788], ["O", 0.8213, 0.1523, 0.6372], ["O", 0.9661, 0.562, 0.6289], ["O", 0.3711, 0.2497, 0.9636], ["O", 0.6788, 0.9587, 0.9161], ["O", 0.9569, 0.2258, 0.253], ["Si", 0.1683, 0.7622, 0.1263], ["Si", 0.7604, 0.0414, 0.2077], ["Si", 0.0561, 0.8728, 0.5462], ["O", 0.7315, 0.1, 0.3266], ["Si", 0.2689, 0.6184, 0.8691], ["O", 0.8962, 0.6375, 0.4246], ["O", 0.3057, 0.3194, 0.5454], ["O", 0.7098, 0.4285, 0.1605], ["O", 0.6495, 0.0467, 0.7098], ["Si", 0.6888, 0.2574, 0.8578], ["O", 0.0037, 0.1511, 0.0424], ["Si", 0.3251, 0.8648, 0.5727], ["Si", 0.3226, 0.6195, 0.616], ["Si", 0.3091, 0.1651, 0.8764], ["O", 0.644, 0.3046, 0.3312], ["O", 0.2443, 0.5207, 0.9611], ["O", 0.3523, 0.1186, 0.3879], ["O", 0.7108, 0.766, 0.0286], ["O", 0.8473, 0.9503, 0.775], ["Si", 0.3534, 0.8328, 0.9971], ["Al", 0.7522, 0.8214, 0.1612], ["O", 0.9765, 0.7697, 0.5834], ["Si", 0.283, 0.5358, 0.0937], ["O", 0.6361, 0.2718, 0.7204], ["Si", 0.8375, 0.4572, 0.1257], ["O", 0.0704, 0.0493, 0.2669], ["O", 0.3825, 0.3608, 0.3642], ["O", 0.7658, 0.148, 0.8605], ["O", 0.8991, 0.3433, 0.0845], ["Si", 0.9818, 0.9645, 0.7593], ["O", 0.1612, 0.2466, 0.3359], ["O", 0.7219, 0.5192, 0.3605], ["O", 0.7655, 0.7133, 0.255], ["Si", 0.394, 0.9486, 0.8056], ["Si", 0.6889, 0.1523, 0.6334], ["O", 0.9736, 0.4505, 0.8285], ["O", 0.0335, 0.8954, 0.4154], ["Al", 0.2891, 0.2476, 0.3975], ["O", 0.4818, 0.8768, 0.0434], ["O", 0.111, 0.7652, 0.0038], ["O", 0.2577, 0.2199, 0.7654], ["O", 0.3438, 0.7078, 0.9403], ["Si", 0.6502, 0.432, 0.285], ["Al", 0.7832, 0.6825, 0.924], ["Si", 0.0445, 0.348, 0.7668], ["Al", 0.2901, 0.3389, 0.6945], ["Si", 0.8987, 0.6584, 0.5604], ["Si", 0.4857, 0.232, 0.0327], ["O", 0.3007, 0.9113, 0.9014], ["O", 0.2397, 0.9303, 0.326], ["O", 0.4943, 0.8624, 0.8248], ["O", 0.4277, 0.3736, 0.7353], ["Si", 0.511, 0.9812, 0.1373], ["O", 0.6682, 0.7228, 0.8293], ["O", 0.2031, 0.1137, 0.9469], ["Si", 0.4294, 0.435, 0.1868], ["O", 0.2048, 0.6329, 0.1505], ["O", 0.7939, 0.5702, 0.8149], ["O", 0.771, 0.3611, 0.8749], ["O", 0.1919, 0.6142, 0.5897], ["O", 0.4429, 0.9666, 0.2519], ["Al", 0.0977, 0.563, 0.6853], ["O", 0.5299, 0.3692, 0.5424], ["O", 0.822, 0.2746, 0.4543], ["O", 0.1343, 0.6524, 0.8206], ["O", 0.8377, 0.5293, 0.0051], ["Si", 0.7139, 0.214, 0.4043], ["O", 0.41, 0.0797, 0.8393], ["O", 0.8404, 0.9331, 0.2006], ["Si", 0.5477, 0.3886, 0.6771], ["O", 0.019, 0.9755, 0.6293], ["O", 0.8923, 0.5352, 0.222], ["O", 0.5892, 0.2576, 0.9467], ["O", 0.0104, 0.1506, 0.4612], ["O", 0.3776, 0.7407, 0.5957], ["O", 0.1578, 0.4233, 0.724], ["O", 0.4846, 0.3211, 0.134]]}, "structure_after_r2scan": {"lattice_angstrom": [[11.896, 0.191, 0.056], [0.191, 12.044, -0.338], [0.056, -0.338, 11.614]], "sites_fractional": [["O", 0.6514, 0.9667, 0.1672], ["O", 0.1887, 0.8435, 0.5433], ["O", 0.775, 0.6744, 0.6087], ["O", 0.3332, 0.9346, 0.6843], ["Si", 0.0782, 0.1452, 0.9195], ["Si", 0.0998, 0.9422, 0.3051], ["Al", 0.6106, 0.8289, 0.9126], ["Si", 0.8111, 0.6067, 0.3256], ["O", 0.5025, 0.1062, 0.0812], ["O", 0.0391, 0.8321, 0.8009], ["O", 0.9744, 0.3286, 0.6464], ["Si", 0.9141, 0.2207, 0.1224], ["O", 0.6185, 0.4959, 0.695], ["O", 0.2723, 0.4251, 0.177], ["Al", 0.7012, 0.6129, 0.7142], ["Si", 0.0479, 0.7395, 0.8933], ["Al", 0.9116, 0.2345, 0.5507], ["O", 0.4188, 0.5389, 0.1314], ["O", 0.3982, 0.5311, 0.5234], ["Si", 0.3557, 0.9971, 0.3618], ["O", 0.0921, 0.829, 0.2226], ["Si", 0.0445, 0.1775, 0.3289], ["O", 0.3416, 0.5921, 0.7467], ["Si", 0.7329, 0.0164, 0.8091], ["O", 0.291, 0.8332, 0.1221], ["O", 0.3882, 0.9141, 0.4629], ["Si", 0.4134, 0.4041, 0.4773], ["O", 0.0657, 0.2393, 0.8274], ["O", 0.5079, 0.4786, 0.3099], ["O", 0.6379, 0.1656, 0.503], ["O", 0.8172, 0.1266, 0.1122], ["O", 0.9283, 0.7007, 0.9294], ["O", 0.0144, 0.038, 0.8707], ["Si", 0.8475, 0.4602, 0.8768], ["O", 0.8225, 0.1567, 0.634], ["O", 0.9753, 0.5801, 0.6401], ["O", 0.376, 0.2493, 0.9631], ["O", 0.6748, 0.9547, 0.9087], ["O", 0.9522, 0.2445, 0.2532], ["Si", 0.1743, 0.7665, 0.1292], ["Si", 0.7724, 0.0383, 0.2015], ["Si", 0.0554, 0.8774, 0.5444], ["O", 0.7466, 0.109, 0.3203], ["Si", 0.2811, 0.6164, 0.8707], ["O", 0.9006, 0.6281, 0.426], ["O", 0.3091, 0.3309, 0.5381], ["O", 0.682, 0.4478, 0.1633], ["O", 0.6532, 0.0431, 0.6966], ["Si", 0.6853, 0.2564, 0.8574], ["O", 0.0197, 0.1863, 0.0399], ["Si", 0.3207, 0.8599, 0.5662], ["Si", 0.3284, 0.6195, 0.6083], ["Si", 0.3193, 0.1647, 0.8688], ["O", 0.6465, 0.3089, 0.3238], ["O", 0.2661, 0.5187, 0.9588], ["O", 0.3583, 0.1246, 0.4062], ["O", 0.7127, 0.767, 0.0333], ["O", 0.8458, 0.9469, 0.7676], ["Si", 0.3602, 0.8325, 0.003], ["Al", 0.7533, 0.8176, 0.1706], ["O", 0.9711, 0.7804, 0.5708], ["Si", 0.286, 0.5333, 0.1002], ["O", 0.63, 0.2665, 0.7183], ["Si", 0.8109, 0.4591, 0.1247], ["O", 0.0506, 0.0557, 0.2559], ["O", 0.3708, 0.3561, 0.3492], ["O", 0.7575, 0.1432, 0.8602], ["O", 0.8645, 0.3396, 0.0816], ["Si", 0.981, 0.9502, 0.7697], ["O", 0.1615, 0.2394, 0.3283], ["O", 0.7129, 0.5269, 0.3723], ["O", 0.76, 0.7164, 0.2687], ["Si", 0.3955, 0.9401, 0.8064], ["Si", 0.6904, 0.1491, 0.6272], ["O", 0.9791, 0.4352, 0.8559], ["O", 0.0293, 0.9205, 0.4195], ["Al", 0.2834, 0.2472, 0.3997], ["O", 0.4891, 0.878, 0.0441], ["O", 0.1195, 0.776, 0.0036], ["O", 0.2796, 0.2189, 0.7538], ["O", 0.3545, 0.7068, 0.9433], ["Si", 0.6384, 0.4399, 0.2968], ["Al", 0.7856, 0.6724, 0.9297], ["Si", 0.0423, 0.348, 0.7605], ["Al", 0.297, 0.3409, 0.6927], ["Si", 0.9034, 0.6646, 0.5633], ["Si", 0.4868, 0.2339, 0.039], ["O", 0.3068, 0.9108, 0.91], ["O", 0.2317, 0.9616, 0.3248], ["O", 0.4975, 0.853, 0.8175], ["O", 0.431, 0.3827, 0.7332], ["Si", 0.5173, 0.9879, 0.1379], ["O", 0.6705, 0.7096, 0.8342], ["O", 0.2103, 0.1186, 0.9341], ["Si", 0.411, 0.4252, 0.2162], ["O", 0.2041, 0.6373, 0.1486], ["O", 0.8069, 0.561, 0.8047], ["O", 0.7692, 0.3564, 0.8616], ["O", 0.1987, 0.6048, 0.5839], ["O", 0.4433, 0.9764, 0.2518], ["Al", 0.1087, 0.5605, 0.6847], ["O", 0.5307, 0.361, 0.5326], ["O", 0.8112, 0.2896, 0.4603], ["O", 0.1429, 0.6428, 0.8265], ["O", 0.814, 0.5272, 0.0039], ["Si", 0.7135, 0.2215, 0.4009], ["O", 0.4176, 0.0703, 0.8378], ["O", 0.8458, 0.9244, 0.2009], ["Si", 0.5506, 0.3863, 0.6711], ["O", 0.032, 0.9754, 0.6451], ["O", 0.8771, 0.5303, 0.2212], ["O", 0.5917, 0.2659, 0.9561], ["O", 0.0074, 0.1644, 0.4593], ["O", 0.3774, 0.7382, 0.5852], ["O", 0.1583, 0.4187, 0.7244], ["O", 0.477, 0.3181, 0.1497]]}, "run_times": ["r²SCAN and HSE06 on the channel in our DFT code, 2 runs (3 to 12 atoms): 24 to 45 s each on 16 vCPUs (AMD EPYC, Intel Xeon).", "melt, quench and vibrations of the glass with PET-MAD, 6 runs (116 atoms): 2,184 to 2,346 s each on 4 vCPUs (AMD EPYC).", "r²SCAN relaxation of the glass in our DFT code, 6 runs (116 atoms): 107 to 225 s each on 16 vCPUs (AMD EPYC, Intel Xeon).", "levels of the glass in our DFT code, once with HSE06 and twice with dielectric-dependent PBE0, 6 runs (116 atoms): 189 to 423 s each on 16 vCPUs (AMD EPYC).", "melt and quench of the film with PET-MAD, 16 runs (157 atoms): 2,177 to 3,056 s each on 4 vCPUs (AMD EPYC).", "relaxation of the sheet on the film with PET-MAD and D3, 16 runs (193 atoms): 423 to 910 s each on 4 vCPUs (AMD EPYC).", "r²SCAN+rVV10 relaxation of the stack in our DFT code, 16 runs (193 atoms): 66 to 148 s each on 16 vCPUs (AMD EPYC, Intel Xeon)."]}